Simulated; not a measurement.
{"formula": "K3Pb2PaS6", "space_group": "C2/m", "property": "spin–orbit splittings at the band edges", "method": {"name": "r²SCAN with spin–orbit coupling", "program": "dft", "known_error": "In our tests on 11 semiconductors with no atom heavier than tellurium, r²SCAN's split-off energies were typically 5% under the measured ones (in Carrier and Wei, arXiv:cond-mat/0403409), while its gaps are usually too narrow, and its spin splittings have had only one test against measurement (Sakano et al., arXiv:1205.3005)."}, "notes": ["The bands, and so the gap, were made self-consistent with spin–orbit coupling, with no atom moved.", "The crystal has an inversion, which with time reversal keeps every level twofold, so no band's spins are split.", "Coordinates of k are in the reciprocal axes of the conventional cell.", "The remaining notes are on the crystal's structure and ground state.", "Few compounds of Pa have been made, so a missing competing phase is likelier than usual.", "Without spin–orbit coupling, the gap in r²SCAN+rVV10 of a compound of Pb, Bi or Po can be far wider than the real one, as it is in PbTe and Bi₂Te₃.", "With spin–orbit coupling a gap in r²SCAN+rVV10 is usually too narrow, so it needn't be nearer the real one than the gap without."], "values": {"r²SCAN_gap_without_the_coupling_eV": 1.85, "r²SCAN_gap_with_the_coupling_eV": 1.68, "valence_top_at": "near k = (0.02, 0, −0.27)", "conduction_bottom_at": "near k = (0.67, 0, −0.08)", "valence_spin_splitting_meV": 0, "valence_spin_splitting_coefficient_α_eV_Å": 0, "conduction_spin_splitting_meV": 0, "conduction_spin_splitting_coefficient_α_eV_Å": 0}, "structure": {"cell": {"a": 7.301, "b": 12.615, "c": 7.555, "beta": 108.76}, "sites": [["K", "2a", 0, 0, 0], ["K", "4g", 0, 0.3242, 0], ["Pb", "4h", 0, 0.1653, 0.5], ["Pa", "2d", 0, 0.5, 0.5], ["S", "4i", 0.2698, 0, 0.712], ["S", "8j", 0.2214, 0.3485, 0.7102]], "relaxed_in": "r²SCAN+rVV10", "starting_structure": "a calculated one from the Alexandria database"}, "ground_state": {"method": "r²SCAN+rVV10", "program": "dft", "energy_above_hull_meV_per_atom": 0, "magnetic_order": "none"}, "notes_on_the_results": {"notes": ["Without the coupling, neither edge is a threefold level that lies clear of the other bands, so no split-off energy is given."]}, "run_times": {"this_property": ["r²SCAN single point, 2 runs (12 atoms): 12 s (30 k-points) and 23 s (5×5×5 k-mesh) on 4 vCPUs (Intel Xeon).", "r²SCAN single point with band energies, 2 runs (12 atoms, 30 k-points): 13 s (bands at 77 k-points) and 15 s (bands at 61 k-points) on 16 vCPUs (Intel Xeon).", "r²SCAN+SOC single point with band energies (12 atoms, 30 k-points, with a search for the band edges over many further k-points): 39 s on 16 vCPUs (Intel Xeon).", "Together these used 20 vCPU-minutes."]}}